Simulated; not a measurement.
{"formula": "Se", "space_group": "P3_121", "property": "lattice thermal conductivity", "of": {"temperature_K": 600}, "method": {"name": "the phonons' Boltzmann equation with three-phonon, four-phonon and isotope scattering, and wave-like tunnelling between branches, on forces from r²SCAN+rVV10", "program": "The DFT code, phono3py 4.13 and FourPhonon 1.3, with our own scripts for the force constants", "known_error": "In our test of r²SCAN+rVV10 near 300 K on 14 crystals of layers or chains, and none of molecules, it was typically a factor of 1.4 from the measured value, and mostly too high."}, "notes": ["The conductivity is a mean over directions, for the perfect lattice as it is at 0 K, whether or not that survives to this temperature.", "The force constants were fitted to the forces in 128 randomly displaced supercells.", "Across weak bonds the value is the least sure: in three layered crystals, other random supercells moved it by 11 to 24%, and the ratio of the best direction to the worst by up to 37%.", "The strongest bonds set the cubic forces' share, which says little of a loosely held atom.", "The carriers' medians are weighted by the heat that each mode carries, and that of the free path needn't be the product of the other two. These medians follow whichever modes still carry the heat, so more scattering can raise them.", "The carriers' speed along a direction is only its part that way, and the figures that name no direction are of the mean.", "Branches are counted from the lowest at each wavevector.", "The phonons' mesh has 6,137 wavevectors, and a listed mode's share of the heat is that of all its equivalent wavevectors together. The modes nearest Γ also stand for the longer waves that the mesh misses, so their shares, and those of the lowest frequencies, depend on the mesh. The four-phonon rates are sampled at random, so the lifetime and share of a mode that is scattered mostly that way can be far off.", "Tunnelling between branches is in the conductivity, and is left out of the shares of the heat and of the medians.", "The grains' walls are taken to scatter every phonon. The values by axis within one grain have the bulk crystal's tunnelling.", "Wavevectors q are in the reciprocal axes of the conventional cell."], "caution": "Some of these results are doubtful; see the notes after them.", "values": {"conductivity_W_per_m_K": 1.1, "conductivity_by_axis_W_per_m_K": {"a": 0.49, "b": 0.49, "c": 2.4}, "isotopically_pure_conductivity_W_per_m_K": 1.1, "conductivity_in_100_nm_grains_W_per_m_K": 0.98, "conductivity_by_axis_within_one_100_nm_grain_W_per_m_K": {"a": 0.45, "b": 0.45, "c": 2.0}, "frequency_below_which_heat_is_carried_in_100_nm_grains_cm-1": {"50%": 43, "90%": 121}, "percent_of_heat_by_the_lowest_three_branches_in_100_nm_grains": 76, "lattice_thermal_diffusivity_mm2_per_s": 0.73, "isochoric_heat_capacity_MJ_per_m3_K": 1.53, "heat_carriers": {"median_free_path_nm": 5.4, "median_speed_km_per_s": 1.8, "median_lifetime_ps": 2.9, "percent_of_heat_capacity_that_carries_half_the_heat": 3.2}, "heat_carriers_along_the_best_direction": {"median_speed_km_per_s": 1.7, "median_lifetime_ps": 2.8, "percent_of_heat_capacity_that_carries_half_the_heat": 2.4}, "heat_carriers_along_the_worst_direction": {"median_speed_km_per_s": 0.97, "median_lifetime_ps": 2.9, "percent_of_heat_capacity_that_carries_half_the_heat": 1.7}, "frequency_below_which_heat_is_carried_cm-1": {"50%": 39, "90%": 118}, "percent_of_heat_by_frequency_cm-1": {"0 to 20": 19, "20 to 40": 32, "40 to 60": 23, "60 to 80": 5, "80 to 100": 3, "100 to 120": 8, "120 to 140": 6, "over 140": 3}, "percent_of_heat_by_branch": {"1": 26, "2": 26, "3": 28, "4": 5, "5": 11, "6": 2, "7 to 9": 2}, "modes_that_carry_the_most_heat": [{"branch": 3, "at": "q = (0, 0, 1/17)", "equivalent_wavevectors": 2, "frequency_cm-1": 16, "speed_km_per_s": 4.2, "lifetime_ps": 75, "percent_of_heat": 3.5}, {"branch": 2, "at": "q = (1/19, 0, 0)", "equivalent_wavevectors": 6, "frequency_cm-1": 7, "speed_km_per_s": 2.5, "lifetime_ps": 36, "percent_of_heat": 2.2}, {"branch": 3, "at": "q = (0, 1/19, 1/17)", "equivalent_wavevectors": 6, "frequency_cm-1": 20, "speed_km_per_s": 3.8, "lifetime_ps": 18, "percent_of_heat": 2.1}, {"branch": 3, "at": "q = (1/19, 0, 0)", "equivalent_wavevectors": 6, "frequency_cm-1": 12, "speed_km_per_s": 3.2, "lifetime_ps": 14, "percent_of_heat": 1.4}, {"branch": 3, "at": "q = (1/19, 0, 1/17)", "equivalent_wavevectors": 6, "frequency_cm-1": 22, "speed_km_per_s": 3.8, "lifetime_ps": 9.8, "percent_of_heat": 1.1}, {"branch": 3, "at": "q = (0, 1/19, 2/17)", "equivalent_wavevectors": 6, "frequency_cm-1": 35, "speed_km_per_s": 3.8, "lifetime_ps": 11, "percent_of_heat": 1.0}, {"branch": 3, "at": "q = (0, 0, 2/17)", "equivalent_wavevectors": 2, "frequency_cm-1": 32, "speed_km_per_s": 4.0, "lifetime_ps": 28, "percent_of_heat": 0.9}, {"branch": 1, "at": "q = (1/19, 0, 0)", "equivalent_wavevectors": 6, "frequency_cm-1": 6, "speed_km_per_s": 2.0, "lifetime_ps": 23, "percent_of_heat": 0.9}], "heat_capacity_weighted_anharmonic_linewidth_percent_of_frequency": 6.0, "cubic_forces_at_classical_thermal_displacements_percent_of_harmonic": 28, "four_phonon_percent_of_heat_carrying_phonons_scattering": 17, "tunnelling_percent_of_conductivity": 7}, "structure": {"cell": {"a": 4.299, "c": 5.036}, "sites": [["Se", "3a", 0.2282, 0, "1/3"]], "relaxed_in": "r²SCAN+rVV10", "starting_structure": "a measured one from the Crystallography Open Database"}, "ground_state": {"method": "r²SCAN+rVV10", "program": "dft", "energy_above_hull_meV_per_atom": 0, "magnetic_order": "none"}, "notes_on_the_results": {"notes": ["The conductivity would be 26% higher without four-phonon scattering, and 3% lower in the relaxation-time approximation.", "Our own correction for the longest sound waves, which phono3py's mesh samples poorly, gives 6% of the conductivity.", "Tunnelling isn't calculated again for the mean values without four-phonon scattering, with one isotope of each element and in grains, but is held at 0.08 W/(m K).", "By the fitted force constants, the lowest optical mode at Γ is 107 cm⁻¹, moving the atoms mostly perpendicular to c; and the lowest mode of the waves that double the cell, at L, is 45 cm⁻¹, moving the atoms mostly perpendicular to c.", "At 600 K its phonons are strongly damped. Heat then also shifts their frequencies, which is left out, and can change the value by a third or more.", "A separate calculation of its harmonic spectrum, by frozen waves, found no imaginary mode at its own wavevectors.", "The remaining notes are on the crystal's structure and ground state.", "At its size, the gap in r²SCAN+rVV10 is typically 20 to 40% too narrow, by our tests, and can be under half the real one."]}, "run_times": {"this_property": ["Drawing of randomly displaced supercells: 1 s on 4 vCPUs (AMD EPYC).", "r²SCAN+rVV10 single point, 52 runs: from 7 s (30 atoms, 8 k-points) to 25 s (30 atoms, 36 k-points) on 16 vCPUs (AMD EPYC), summing to 9.5 min.", "r²SCAN+rVV10 single point, 80 runs: from 11 s (18 atoms, 12 k-points) to 26 s (24 atoms, 12 k-points) on 4 vCPUs (AMD EPYC), summing to 23 min.", "phono3py and FourPhonon, phonon Boltzmann transport with three-phonon scattering and randomly sampled four-phonon processes, after a fit of force constants to given forces (3 atoms, 6,137 three-phonon q-points): 7.3 min on 16 vCPUs (AMD EPYC).", "Together these used 6.0 vCPU-hours."]}}